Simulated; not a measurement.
{"series": "the reactions of one O vacancy (at O223, a vacancy of O) in a stack of orthorhombic Hf₀.₅Zr₀.₅O₂(100) on amorphous SiO₂, by the reagent", "what_changes": "the reagent", "about": "These values are gathered from the members' own records, and the series may have further members that aren't given here. A pair of members is compared in the methods that have both. The methods disagree on it if two put it in opposite orders, each by more than any stated margin, and it's otherwise too close to tell if one is within that margin. Signs are counted likewise. A percentage is null where the mean size is within the margin. Agreement between methods doesn't show that they're right.", "quantities": [{"quantity": "the barrier from the start, in eV", "methods_and_checks": [{"for": ["H that leaves"], "about": "Plane-wave PAW DFT, with waves that fade out about a cutoff of 510 eV and end at 561, the one k-point (¼, ¼, ¼) and 0.01 eV of Gaussian smearing. A learned potential proposed each route, and r²SCAN and HSE06 each relaxed its ends and its elastic band, unless a member's note says otherwise. The other hybrids are single points on HSE06's path, and the other functionals on r²SCAN's. Each member has its own lowest route, so the partner atoms can differ, as well as what the series changes. A route has a start and an end. Each is this route's own local minimum, with the reactants or the products side by side, and their lowest form can lie well under it. Against 10 measured activation energies of H₂'s reaction with dangling bonds and of the H's loss, with zero-point terms, HSE06 was 0.35 eV off on average (16% of their size). That missed our marks, but beat predicting no change between like cases. The others' mean misses were: HISS 0.36 eV (17%), r²SCAN 0.39 eV (18%). At the Si and Ge of a channel, its barriers counted from H₂ in the gas were on average 0.33 eV too low (21%), and its energies to free an H atom 0.48 eV too high (18%). Some of the measured barriers count from H₂ dissolved in the oxide, which could move that first error by 0.1 eV (6%) either way. Those are all in Si, SiGe, SiC or SiO₂, and no other material's, passivant's or step's energy was checked."}, {"for": ["H₂"], "about": "Plane-wave PAW DFT, with waves that fade out about a cutoff of 510 eV and end at 561, the one k-point (¼, ¼, ¼) and 0.01 eV of Gaussian smearing. A learned potential proposed each route, and r²SCAN and HSE06 each relaxed its ends and its elastic band, unless a member's note says otherwise. The other hybrids are single points on HSE06's path, and the other functionals on r²SCAN's. Each member has its own lowest route, so the partner atoms can differ, as well as what the series changes. A route has a start and an end. Each is this route's own local minimum, with the reactants or the products side by side, and their lowest form can lie well under it. A site alone was relaxed once from the clean stack's structure, with no search for lower forms. Against 10 measured activation energies of H₂'s reaction with dangling bonds and of the H's loss, with zero-point terms, HSE06 was 0.35 eV off on average (16% of their size). That missed our marks, but beat predicting no change between like cases. The others' mean misses were: HISS 0.36 eV (17%), r²SCAN 0.39 eV (18%). At the Si and Ge of a channel, its barriers counted from H₂ in the gas were on average 0.33 eV too low (21%), and its energies to free an H atom 0.48 eV too high (18%). Some of the measured barriers count from H₂ dissolved in the oxide, which could move that first error by 0.1 eV (6%) either way. Those are all in Si, SiGe, SiC or SiO₂, and no other material's, passivant's or step's energy was checked."}], "members": [{"member": "H that leaves", "note": "The step is H in the O vacancy → the vacancy + H on a nearby anion, in a cell of charge +1.", "HSE06": 2.15, "HISS": 2.39, "r²SCAN": 2.21}, {"member": "H₂", "note": "The step is the O vacancy + H₂ → 2 H on its cations. In HSE06 the program warned that an end may lie above its minimum, which would make the barrier from it too low. In r²SCAN an atom over 5 Å away moves by over 0.4 Å between the ends, so the energies may include a change in the stack itself.", "HSE06": 0.93, "HISS": 0.85, "r²SCAN": 0.91, "r²SCAN+rVV10": 0.93, "RPBE": 1.5}], "agreement": {"margin": 0.05, "all methods": {"on_each_member's_sign": {"agree": 2, "disagree": 0}, "on_each_pair's_order": {"agree": 1, "disagree": 0}}, "HISS against HSE06": {"on_each_member's_sign": {"agree": 2, "disagree": 0}, "on_each_pair's_order": {"agree": 1, "disagree": 0}, "mean_difference": 0.08, "mean_absolute_difference_as_percent_of_the_mean_size": 10.4, "mean_absolute_difference_in_changes_between_members_as_percent_of_their_mean_size": 26.2}, "r²SCAN against HSE06": {"on_each_member's_sign": {"agree": 2, "disagree": 0}, "on_each_pair's_order": {"agree": 1, "disagree": 0}, "mean_difference": 0.02, "mean_absolute_difference_as_percent_of_the_mean_size": 2.6, "mean_absolute_difference_in_changes_between_members_as_percent_of_their_mean_size": 6.6}}}, {"quantity": "the reverse barrier, in eV", "methods_and_checks": [{"for": ["H that leaves"], "about": "Plane-wave PAW DFT, with waves that fade out about a cutoff of 510 eV and end at 561, the one k-point (¼, ¼, ¼) and 0.01 eV of Gaussian smearing. A learned potential proposed each route, and r²SCAN and HSE06 each relaxed its ends and its elastic band, unless a member's note says otherwise. The other hybrids are single points on HSE06's path, and the other functionals on r²SCAN's. Each member has its own lowest route, so the partner atoms can differ, as well as what the series changes. A route has a start and an end. Each is this route's own local minimum, with the reactants or the products side by side, and their lowest form can lie well under it. Against 10 measured activation energies of H₂'s reaction with dangling bonds and of the H's loss, with zero-point terms, HSE06 was 0.35 eV off on average (16% of their size). That missed our marks, but beat predicting no change between like cases. The others' mean misses were: HISS 0.36 eV (17%), r²SCAN 0.39 eV (18%). At the Si and Ge of a channel, its barriers counted from H₂ in the gas were on average 0.33 eV too low (21%), and its energies to free an H atom 0.48 eV too high (18%). Some of the measured barriers count from H₂ dissolved in the oxide, which could move that first error by 0.1 eV (6%) either way. Those are all in Si, SiGe, SiC or SiO₂, and no other material's, passivant's or step's energy was checked."}, {"for": ["H₂"], "about": "Plane-wave PAW DFT, with waves that fade out about a cutoff of 510 eV and end at 561, the one k-point (¼, ¼, ¼) and 0.01 eV of Gaussian smearing. A learned potential proposed each route, and r²SCAN and HSE06 each relaxed its ends and its elastic band, unless a member's note says otherwise. The other hybrids are single points on HSE06's path, and the other functionals on r²SCAN's. Each member has its own lowest route, so the partner atoms can differ, as well as what the series changes. A route has a start and an end. Each is this route's own local minimum, with the reactants or the products side by side, and their lowest form can lie well under it. A site alone was relaxed once from the clean stack's structure, with no search for lower forms. Against 10 measured activation energies of H₂'s reaction with dangling bonds and of the H's loss, with zero-point terms, HSE06 was 0.35 eV off on average (16% of their size). That missed our marks, but beat predicting no change between like cases. The others' mean misses were: HISS 0.36 eV (17%), r²SCAN 0.39 eV (18%). At the Si and Ge of a channel, its barriers counted from H₂ in the gas were on average 0.33 eV too low (21%), and its energies to free an H atom 0.48 eV too high (18%). Some of the measured barriers count from H₂ dissolved in the oxide, which could move that first error by 0.1 eV (6%) either way. Those are all in Si, SiGe, SiC or SiO₂, and no other material's, passivant's or step's energy was checked."}], "members": [{"member": "H that leaves", "note": "The step is H in the O vacancy → the vacancy + H on a nearby anion, in a cell of charge +1.", "HSE06": 1.16, "HISS": 1.26, "r²SCAN": 1.12}, {"member": "H₂", "note": "The step is the O vacancy + H₂ → 2 H on its cations. In HSE06 the program warned that an end may lie above its minimum, which would make the barrier from it too low. In r²SCAN an atom over 5 Å away moves by over 0.4 Å between the ends, so the energies may include a change in the stack itself.", "HSE06": 1.41, "HISS": 1.63, "r²SCAN": 1.39, "r²SCAN+rVV10": 1.38, "RPBE": 1.19}], "agreement": {"margin": 0.05, "all methods": {"on_each_member's_sign": {"agree": 2, "disagree": 0}, "on_each_pair's_order": {"agree": 1, "disagree": 0}}, "HISS against HSE06": {"on_each_member's_sign": {"agree": 2, "disagree": 0}, "on_each_pair's_order": {"agree": 1, "disagree": 0}, "mean_difference": 0.16, "mean_absolute_difference_as_percent_of_the_mean_size": 12.5, "mean_absolute_difference_in_changes_between_members_as_percent_of_their_mean_size": 48.0}, "r²SCAN against HSE06": {"on_each_member's_sign": {"agree": 2, "disagree": 0}, "on_each_pair's_order": {"agree": 1, "disagree": 0}, "mean_difference": -0.03, "mean_absolute_difference_as_percent_of_the_mean_size": 2.3, "mean_absolute_difference_in_changes_between_members_as_percent_of_their_mean_size": 8.0}}}, {"quantity": "the reaction energy, in eV", "methods_and_checks": [{"for": ["H that leaves"], "about": "Plane-wave PAW DFT, with waves that fade out about a cutoff of 510 eV and end at 561, the one k-point (¼, ¼, ¼) and 0.01 eV of Gaussian smearing. A learned potential proposed each route, and r²SCAN and HSE06 each relaxed its ends and its elastic band, unless a member's note says otherwise. The other hybrids are single points on HSE06's path, and the other functionals on r²SCAN's. Each member has its own lowest route, so the partner atoms can differ, as well as what the series changes. A route has a start and an end. Each is this route's own local minimum, with the reactants or the products side by side, and their lowest form can lie well under it. Against 10 measured activation energies of H₂'s reaction with dangling bonds and of the H's loss, with zero-point terms, HSE06 was 0.35 eV off on average (16% of their size). That missed our marks, but beat predicting no change between like cases. The others' mean misses were: HISS 0.36 eV (17%), r²SCAN 0.39 eV (18%). At the Si and Ge of a channel, its barriers counted from H₂ in the gas were on average 0.33 eV too low (21%), and its energies to free an H atom 0.48 eV too high (18%). Some of the measured barriers count from H₂ dissolved in the oxide, which could move that first error by 0.1 eV (6%) either way. Those are all in Si, SiGe, SiC or SiO₂, and no other material's, passivant's or step's energy was checked."}, {"for": ["H₂"], "about": "Plane-wave PAW DFT, with waves that fade out about a cutoff of 510 eV and end at 561, the one k-point (¼, ¼, ¼) and 0.01 eV of Gaussian smearing. A learned potential proposed each route, and r²SCAN and HSE06 each relaxed its ends and its elastic band, unless a member's note says otherwise. The other hybrids are single points on HSE06's path, and the other functionals on r²SCAN's. Each member has its own lowest route, so the partner atoms can differ, as well as what the series changes. A route has a start and an end. Each is this route's own local minimum, with the reactants or the products side by side, and their lowest form can lie well under it. A site alone was relaxed once from the clean stack's structure, with no search for lower forms. Against 10 measured activation energies of H₂'s reaction with dangling bonds and of the H's loss, with zero-point terms, HSE06 was 0.35 eV off on average (16% of their size). That missed our marks, but beat predicting no change between like cases. The others' mean misses were: HISS 0.36 eV (17%), r²SCAN 0.39 eV (18%). At the Si and Ge of a channel, its barriers counted from H₂ in the gas were on average 0.33 eV too low (21%), and its energies to free an H atom 0.48 eV too high (18%). Some of the measured barriers count from H₂ dissolved in the oxide, which could move that first error by 0.1 eV (6%) either way. Those are all in Si, SiGe, SiC or SiO₂, and no other material's, passivant's or step's energy was checked."}], "members": [{"member": "H that leaves", "note": "The step is H in the O vacancy → the vacancy + H on a nearby anion, in a cell of charge +1.", "HSE06": 0.99, "HISS": 1.13, "r²SCAN": 1.09}, {"member": "H₂", "note": "The step is the O vacancy + H₂ → 2 H on its cations. In HSE06 the program warned that an end may lie above its minimum, which would make the barrier from it too low. In r²SCAN an atom over 5 Å away moves by over 0.4 Å between the ends, so the energies may include a change in the stack itself.", "HSE06": -0.49, "HISS": -0.77, "r²SCAN": -0.48, "r²SCAN+rVV10": -0.45, "RPBE": 0.31}], "agreement": {"margin": 0.05, "all methods": {"on_each_member's_sign": {"agree": 1, "disagree": 1}, "on_each_pair's_order": {"agree": 1, "disagree": 0}}, "HISS against HSE06": {"on_each_member's_sign": {"agree": 2, "disagree": 0}, "on_each_pair's_order": {"agree": 1, "disagree": 0}, "mean_difference": -0.07, "mean_absolute_difference_as_percent_of_the_mean_size": 28.4, "mean_absolute_difference_in_changes_between_members_as_percent_of_their_mean_size": 28.4}, "r²SCAN against HSE06": {"on_each_member's_sign": {"agree": 2, "disagree": 0}, "on_each_pair's_order": {"agree": 1, "disagree": 0}, "mean_difference": 0.055, "mean_absolute_difference_as_percent_of_the_mean_size": 7.4, "mean_absolute_difference_in_changes_between_members_as_percent_of_their_mean_size": 6.1}}}]}